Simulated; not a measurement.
{"molecule": "TaBr4", "what": "How tantalum tetrabromide ionises, takes up an electron and breaks into ions, in the gas", "formula": "Br4Ta", "about": "Each species is calculated as one molecule in vacuum, in its lowest form found. Molecules are chosen to fill series, and some have never been made.", "series": ["The ions of MBr4, in the gas", "The ions of TaX4, in the gas", "The ions of TaCl₄₋ₙBrₙ, in the gas", "The ions of TaBrₙ, in the gas", "Ions by the loss of Br from MBr4, in the gas", "Ions by the loss of X from TaX4, in the gas", "Ions by the loss of Br from TaCl₄₋ₙBrₙ, in the gas", "Ions by the loss of Br from TaBrₙ, in the gas"], "method": {"program": "PySCF 2.15.1, with density fitting. Our own code converges most of its orbitals, by direct minimisation, moves the atoms, and does some of its sums in a faster order.", "structures": "Relaxed in ωB97X-D3(BJ) and def2-TZVP (def2-SVP on C and H past 12 atoms), with core potentials beyond Kr, and with diffuse s and p functions for an anion. Differences of its forces gave the harmonic vibrations. Hirshfeld's charges and spins rest on spherical, spin-restricted Hartree–Fock atoms in their ground configurations, with fractional fillings.", "search": "A neutral's shapes, conformers and spins were searched with the learned potential OrbMol-v2, and then with DFT. Each ion was relaxed in its likely spins, first in def2-SVP, from the neutral's structure, from forms that the potential proposed and, with up to 8 atoms, from stretched and bent ones. It's the lowest form that any start reached, even if its bonds changed. Other isomers weren't searched for, and may lie lower.", "energies": "Differences of single points on those structures, with all electrons and scalar relativity (X2C), in x2c-TZVPPall with diffuse s, p and d functions (on H, x2c-TZVPall with a diffuse s). Each electronic state is the lowest found in ωB97X-D3(BJ), and the other methods start from it. Open shells are unrestricted, and so is a singlet where that was found to lower it. The main method is ωB97M-V, whose VV10 term is added after convergence, and B2GP-PLYP is a double hybrid. Each species has the spin that is lowest in ωB97M-V, unless all three other functionals put another lower. PBE0, and r²SCAN more so, tend to spread a hole or an extra electron too widely, which makes such ions too stable. An anion counts only if it holds its electron, in ωB97M-V and at its own structure, since the energy of one that doesn't depends on the basis.", "CCSD(T)": "On BHandHLYP's determinant of the same state, in x2c-QZVPPall with diffuse s to f functions (on H, x2c-TZVPPall with diffuse s and p). The empty orbitals are cut to the natural ones with fillings over about 10⁻⁴, and MP2 adds the rest. The valence is correlated, with the outer core of groups 1 to 12 and the filled d shell of groups 13 and 14. It isn't extrapolated to a complete basis.", "shared_terms": "Every method's value includes the same spin–orbit shift, from two-component X2C with Boettger's screening, in a split-valence basis, with 30% exact and 70% non-collinear Slater exchange, whose spin part is scaled where a transition metal's spin would otherwise change. In tests that scaling itself lowered a state by up to 0.14 eV (2% of an ionisation energy), and which states had it isn't recorded. The shift can also miss much of a degenerate level's lowering, which matters most in small radicals of heavy metals. Adiabatic values and thresholds are for 0 K, with the same unscaled zero-point energies. Vertical ones have none. An affinity is positive where the anion lies below the neutral.", "neutrals_whose_search_was_refined_in_PBE0-D3(BJ)_in_dft": ["TaBr4", "TaBr3"]}, "checks_against_measurements": ["On 24 measured vertical ionisation energies of transition metals' compounds (d⁰ and d¹⁰ halides and oxides, metallocenes and two carbonyls), ωB97M-V is off by a mean of 0.22 eV (2.3%), which passes the limit of 5% that was set beforehand, as do its trends. It had no case like this one, so this counts as unchecked.", "On 23 measured adiabatic ionisation energies of transition metals' compounds (small oxides, carbonyls, Cp compounds and three monofluorides), ωB97M-V is off by a mean of 0.22 eV (2.9%), which passes the limit of 5% that was set beforehand, as do its trends. It had no case like this one, so this counts as unchecked.", "On 36 measured adiabatic electron affinities of transition metals' compounds (mostly oxides and carbonyls, with only two halides), ωB97M-V is off by a mean of 0.20 eV (9.8%), which passes the limit of 12% that was set beforehand, as do its trends. It had no case like this one, so this counts as unchecked.", "On 14 measured vertical detachment energies (two thirds of them of metal halides' closed-shell anions), ωB97M-V is off by a mean of 0.13 eV (2.7%), but that is too few to judge. It gave no value for 1 more. Its mean signed error is -2.0%, and its largest is 0.22 eV. Its differences between related molecules are 17% off, and 5 of the 5 that are clearly not zero have the right sign. The other methods' mean errors are PBE0-D3(BJ) 11.1% on 14, r²SCAN-D4 15.0% on 14, B2GP-PLYP-D3(BJ) 5.4% on 14, CCSD(T) 1.2% on 14.", "On 16 measured thresholds of dissociative ionisation (of halomethanes, three hydrides and three carbonyls), ωB97M-V is off by a mean of 0.25 eV (2.1%), which passes the limit of 3% that was set beforehand, as do its trends. It had no case like this one, so this counts as unchecked.", "Vertical affinities and the other thresholds have no check of their own."], "check_of_the_search": "120 of these molecules, of up to 25 atoms, were drawn at random and calculated again from other starts, with twice the search. Of 63 main-group ones, 59 kept their ionisation energies and adiabatic affinity within 0.05 eV (about 0.5% of an ionisation energy), and in 1 a value changed by over 0.2 eV or only one search found the ion. Of 57 with a transition metal, 54 kept their ionisation energies and adiabatic affinity within 0.05 eV (about 0.5% of an ionisation energy), and in none a value changed by over 0.2 eV or only one search found the ion.", "check_in_a_second_code": "Psi4 1.11 repeated ωB97M-V's single points for 56 small molecules drawn at random, from its own first guess and with no search for the electronic state. Of 99 adiabatic ionisation energies and affinities, 88 agree within 0.02 eV (about 0.2% of an ionisation energy, or 1% of an affinity), and 9 differ by over 0.1 eV. In 8 of those Psi4's total energies are the higher, as they would be if it stopped in a higher state. The median difference is 0.3 meV. ", "doubts": ["Some of these results are doubtful; see the notes after them."], "ionisation": {"vertical_ionisation_energy": {"eV": {"ωB97M-V": 7.38, "PBE0-D3(BJ)": 7.18, "r²SCAN-D4": 7.03, "B2GP-PLYP-D3(BJ)": 6.95, "CCSD(T)": 7.09}, "agreement": "They agree on its sign, and span 0.43 eV (6% of ωB97M-V's).", "of_which_eV": {"spin–orbit": 0.02}}, "adiabatic_ionisation_energy": {"eV": {"ωB97M-V": 7.06, "PBE0-D3(BJ)": 6.88, "r²SCAN-D4": 6.76, "B2GP-PLYP-D3(BJ)": 6.71, "CCSD(T)": 6.88}, "agreement": "They agree on its sign, and span 0.35 eV (5% of ωB97M-V's).", "of_which_eV": {"zero-point": 0.02, "spin–orbit": 0.01}}, "the_ion's_relaxation_from_the_neutral's_structure_in_ωB97M-V_eV": -0.32, "the_orbital_that_is_emptied_in_ωB97M-V": {"percent_on": {"Ta 5d": 65, "Br 4p": 28, "beyond the free atoms' filled and partly filled shells": 5}, "rms_radius_Å": 1.8, "without_that_electron_it_is_a": "singlet"}}, "attachment": {"vertical_electron_affinity": {"eV": {"ωB97M-V": 1.94, "PBE0-D3(BJ)": 1.83, "r²SCAN-D4": 1.75, "B2GP-PLYP-D3(BJ)": 1.71, "CCSD(T)": 1.8}, "agreement": "They agree on its sign, and span 0.23 eV (12% of ωB97M-V's).", "of_which_eV": {"spin–orbit": 0.02}}, "adiabatic_electron_affinity": {"eV": {"ωB97M-V": 2.22, "PBE0-D3(BJ)": 2.06, "r²SCAN-D4": 1.98, "B2GP-PLYP-D3(BJ)": 1.97, "CCSD(T)": 2.11}, "agreement": "They agree on its sign, and span 0.25 eV (11% of ωB97M-V's).", "of_which_eV": {"zero-point": 0.02, "spin–orbit": 0.0}}, "anion's_vertical_detachment_energy": {"eV": {"ωB97M-V": 2.54, "PBE0-D3(BJ)": 2.39, "r²SCAN-D4": 2.31, "B2GP-PLYP-D3(BJ)": 2.27, "CCSD(T)": 2.37}, "agreement": "They agree on its sign, and span 0.27 eV (11% of ωB97M-V's).", "of_which_eV": {"spin–orbit": 0.02}}, "the_ion's_relaxation_from_the_neutral's_structure_in_ωB97M-V_eV": -0.28, "the_extra_electron's_orbital_in_the_relaxed_anion_in_ωB97M-V": {"percent_on": {"Ta 5d": 70, "Br 4p": 24, "beyond the free atoms' filled and partly filled shells": 6}, "rms_radius_Å": 1.8, "without_that_electron_it_is_a": "doublet"}}, "breaking": {"a_threshold_is": "The least energy that an electron has to bring, for two parts at rest in their lowest forms. An ion can appear later than that, since no barrier or rate of breaking is calculated, and attachment happens only at the molecule's resonances, which aren't calculated either. A negative threshold means that the step gives out energy. To break a bond into neutrals or an ion pair, an electron usually has to excite the molecule first, which can take several eV more than the energy given. Only the breaks that are listed were calculated, and another, such as one within a ligand or the loss of H2 or HX, may need less.", "breaks": [{"parts": [{"species": "TaBr3", "name": "tantalum tribromide", "spins": {"TaBr3": "triplet"}, "notes": ["Its ions weren't calculated here."]}, {"species": "Br", "name": "bromine atom", "spins": {"Br": "doublet", "Br⁺": "triplet", "Br⁻": "singlet"}, "in_ωB97M-V_eV": {"adiabatic ionisation energy": 11.71, "adiabatic electron affinity": 3.23}}], "thresholds": [{"bond dissociation energy at 0 K": "TaBr4 → TaBr3 + Br", "eV": {"ωB97M-V": 3.72, "PBE0-D3(BJ)": 3.84, "r²SCAN-D4": 3.92, "B2GP-PLYP-D3(BJ)": 3.98, "CCSD(T)": 3.77}, "agreement": "They agree on its sign, and span 0.26 eV (7% of ωB97M-V's).", "of_which_eV": {"zero-point": -0.03, "spin–orbit": -0.18}}, {"dissociative ionisation": "e⁻ + TaBr4 → TaBr3 + Br⁺ + 2 e⁻", "eV": {"ωB97M-V": 15.43, "PBE0-D3(BJ)": 15.59, "r²SCAN-D4": 15.73, "B2GP-PLYP-D3(BJ)": 15.65, "CCSD(T)": 15.45}, "agreement": "They agree on its sign, and span 0.30 eV (2% of ωB97M-V's).", "of_which_eV": {"zero-point": -0.03, "spin–orbit": -0.24}, "dissociation_energy_of_TaBr4⁺_into_these_in_ωB97M-V_eV": 8.36}, {"dissociative attachment": "e⁻ + TaBr4 → TaBr3 + Br⁻", "eV": {"ωB97M-V": 0.49, "PBE0-D3(BJ)": 0.58, "r²SCAN-D4": 0.59, "B2GP-PLYP-D3(BJ)": 0.75, "CCSD(T)": 0.51}, "agreement": "They agree on its sign, and span 0.26 eV (53% of ωB97M-V's).", "of_which_eV": {"zero-point": -0.03, "spin–orbit": -0.03}, "dissociation_energy_of_TaBr4⁻_into_these_in_ωB97M-V_eV": 2.71}]}], "notes": ["Some or all of the channels that give an ion of TaBr3 are missing here, and they may need much less than those given."]}, "structures": [{"species": "TaBr4", "spin": "doublet", "⟨S²⟩_in_ωB97M-V": 0.75, "in_ωB97X-D3(BJ)": {"parts": [{"part": "Ta", "count": 1, "Hirshfeld_charge_e": 0.42, "Hirshfeld_spin": 0.77}, {"part": "Br", "count": 4, "distances_Å": {"Ta–Br": 2.413}, "Hirshfeld_charge_e": -0.11, "Hirshfeld_spin": 0.06}], "angles_degrees": {"Br–Ta–Br": [105, 118]}, "zero_point_energy_eV": 0.09, "harmonic_wavenumbers_cm⁻¹": "45 60 69 72 73 255 281 300 300", "atoms_Å": "Ta 0.000 0.000 0.000; Br 2.395 0.071 0.285; Br -0.348 -0.625 -2.304; Br -0.791 2.160 0.727; Br -1.251 -1.609 1.292"}}, {"species": "TaBr4⁺", "spin": "singlet", "spins_relaxed": ["singlet", "triplet"], "starts_relaxed": {"by the learned potential": 24, "by DFT": 9}, "in_ωB97X-D3(BJ)": {"parts": [{"part": "Ta", "count": 1, "Hirshfeld_charge_e": 0.58}, {"part": "Br", "count": 4, "distances_Å": {"Ta–Br": 2.343}, "Hirshfeld_charge_e": 0.1}], "angles_degrees": {"Br–Ta–Br": [109, 110]}, "zero_point_energy_eV": 0.106, "harmonic_wavenumbers_cm⁻¹": "79 79 84 84 85 288 339 339 339", "atoms_Å": "Ta 0.000 0.000 0.000; Br 2.312 -0.091 0.369; Br -0.448 -0.414 -2.263; Br -0.804 2.122 0.582; Br -1.060 -1.621 1.319"}}, {"species": "TaBr4⁻", "spin": "triplet", "⟨S²⟩_in_ωB97M-V": 2.01, "spins_relaxed": ["singlet", "triplet"], "electronic_energies_of_other_low_spins_over_this_one_eV": {"singlet": {"ωB97M-V": 0.27, "PBE0-D3(BJ)": 0.29, "r²SCAN-D4": 0.33, "B2GP-PLYP-D3(BJ)": 0.29, "note": "This is a mixture of spins (⟨S²⟩ is 1.00 in ωB97M-V), so the pure singlet's gap may differ much. It's probably about twice as large."}}, "starts_relaxed": {"by the learned potential": 40, "by DFT": 16}, "in_ωB97X-D3(BJ)": {"parts": [{"part": "Ta", "count": 1, "Hirshfeld_charge_e": 0.24, "Hirshfeld_spin": 1.57}, {"part": "Br", "count": 4, "distances_Å": {"Ta–Br": 2.507}, "Hirshfeld_charge_e": -0.31, "Hirshfeld_spin": 0.11}], "angles_degrees": {"Br–Ta–Br": [109, 110]}, "zero_point_energy_eV": 0.073, "harmonic_wavenumbers_cm⁻¹": "28 28 56 56 57 213 247 247 247", "atoms_Å": "Ta 0.000 0.000 0.000; Br 1.518 -0.492 -1.933; Br 1.102 1.655 1.525; Br -0.467 -2.117 1.259; Br -2.156 0.953 -0.851"}}], "notes_on_the_results": {"doubts": ["The singlet of TaBr3 lies too close to its triplet to be sure of its spin."]}, "run_times": ["ωB97X-D3(BJ) relaxations of a neutral species, with its vibrations, and its single points in four functionals and with spin–orbit coupling, and its ions at that structure, its Hartree–Fock orbitals and its dipole in small fields, in PySCF (5 atoms): 1,719 s on 8 vCPUs (AMD EPYC).", "CCSD(T) in a quadruple-zeta basis, in PySCF, 7 runs (4 to 5 atoms): 322 to 2,790 s each on 16 vCPUs (AMD EPYC).", "search over the ions' shapes, conformers and spins, with the learned potential OrbMol-v2 (5 atoms): 30 s on 4 vCPUs (AMD EPYC).", "ωB97X-D3(BJ) relaxations of a cation, with its vibrations, and its single points in four functionals and with spin–orbit coupling, in PySCF (5 atoms): 1,227 s on 8 vCPUs (AMD EPYC).", "ωB97X-D3(BJ) relaxations of an anion, with its vibrations, and its single points in four functionals and with spin–orbit coupling, in PySCF (5 atoms): 3,595 s on 8 vCPUs (AMD EPYC).", "ωB97X-D3(BJ) relaxations of a neutral species, with its vibrations, and its single points in four functionals and with spin–orbit coupling, in PySCF (4 atoms): 926 s on 8 vCPUs (AMD EPYC).", "ωB97X-D3(BJ) relaxations of a neutral species, with its vibrations, and its single points in four functionals and with spin–orbit coupling, and its ions at that structure, its Hartree–Fock orbitals and its dipole in small fields, in PySCF (1 atoms): 18 s on 4 vCPUs (AMD EPYC).", "CCSD(T) in a quadruple-zeta basis, in PySCF, 3 runs (1 atoms): 13 to 16 s each on 4 vCPUs (AMD EPYC).", "ωB97X-D3(BJ) relaxations of a cation, with its vibrations, and its single points in four functionals and with spin–orbit coupling, in PySCF (1 atoms): 17 s on 4 vCPUs (AMD EPYC).", "ωB97X-D3(BJ) relaxations of an anion, with its vibrations, and its single points in four functionals and with spin–orbit coupling, in PySCF (1 atoms): 22 s on 4 vCPUs (AMD EPYC)."]}